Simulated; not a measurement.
{"formula": "SrIn2O4", "space_group": "Pnma", "property": "the gap, split-off energies, and Rashba and valley splittings of an insulator", "method": {"name": "a study of the band edges with spin–orbit coupling, starting from the crystal as relaxed in r²SCAN", "program": "dft", "settings": {"functional": "r2SCAN"}, "run_in": "r²SCAN with spin–orbit coupling", "as_run": ["The DFT code calculated the crystal again in r²SCAN with spin–orbit coupling, self-consistently and with no atom moved."], "in_general": "The DFT code finds the band edges self-consistently with spin–orbit coupling, on the ground state's structure. A Rashba or other linear coefficient is half the slope at which the spins' branches part, from where time reversal joins them. In r²SCAN, split-off energies lie typically 5% under the measurements in Carrier and Wei (arXiv:cond-mat/0403409). One giant Rashba splitting matches Sakano's photoemission (arXiv:1205.3005). The gaps are too narrow. The DFT code gives the levels and spins. Our own scripts take their differences and slopes, and take the crystal field out of a split-off energy by Hopfield's model."}, "notes": ["The DFT code calculated the crystal again in r²SCAN with spin–orbit coupling, self-consistently and with no atom moved.", "The crystal has an inversion, which with time reversal keeps every level twofold, so no band's spins are split."], "structure": {"cell": {"a": 9.85, "b": 3.276, "c": 11.531}, "sites": [["Sr", "4c", 0.2442, 0.25, 0.1526], ["In", "4c", 0.0695, 0.25, 0.3887], ["In", "4c", 0.0812, 0.25, 0.8939], ["O", "4c", 0.0805, 0.25, 0.5745], ["O", "4c", 0.2933, 0.25, 0.8334], ["O", "4c", 0.3792, 0.25, 0.5211], ["O", "4c", 0.4773, 0.25, 0.2828]], "relaxed_in": "r²SCAN", "starting_structure": "a measured one from the Crystallography Open Database"}, "values": {"band_gap_with_spin–orbit_coupling_in_r²SCAN_in_eV": 2.59, "split-off_energy_of_the_valence_edge_in_r²SCAN_in_eV": null, "spin_splitting_at_the_valence_edge_in_r²SCAN_in_meV": 0, "linear_coefficient_of_the_valence_edge's_spin_splitting_in_r²SCAN_in_eV_Å": 0, "share_of_Rashba's_pattern_in_the_valence_edge's_spins_in_r²SCAN_in_%": 0, "share_of_the_valence_edge's_spins_on_one_axis_in_r²SCAN_in_%": null, "overall_share_of_the_valence_edge's_spins_on_one_axis_in_r²SCAN_in_%": null, "split-off_energy_of_the_conduction_edge_in_r²SCAN_in_eV": null, "spin_splitting_at_the_conduction_edge_in_r²SCAN_in_meV": 0, "linear_coefficient_of_the_conduction_edge's_spin_splitting_in_r²SCAN_in_eV_Å": 0, "share_of_Rashba's_pattern_in_the_conduction_edge's_spins_in_r²SCAN_in_%": 0, "share_of_the_conduction_edge's_spins_on_one_axis_in_r²SCAN_in_%": null, "overall_share_of_the_conduction_edge's_spins_on_one_axis_in_r²SCAN_in_%": null, "valley_splitting_of_the_valence_edge_in_r²SCAN_in_meV": 0}, "notes_on_the_results": {"notes": ["Band gap with the coupling: 2.59 eV, indirect, from a point near k = (0, 0.19, 0.42) to Γ, against 2.59 eV without it. At the conduction edge's k-point the direct gap is only 51 meV wider. Here k is in the reciprocal axes of the conventional cell.", "Without the coupling, neither edge is a threefold level that lies clear of the other bands, so no split-off energy is given."]}, "run_times": {"this_calculation": ["r²SCAN+SOC single point with band energies (28 atoms, 24 k-points, with a search for the band edges over many further k-points): 29 s on 16 vCPUs (AMD EPYC)."]}}